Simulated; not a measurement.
{"step": "Al(CH3)3* → Al(CH3)2* + CH3*", "covered_by": "Cl*, 14 in the cell, or 10.0 a nm²", "face": "Al₃Ti(110)", "about": "Part of a network of reactions for the thermal atomic layer deposition of Al3Ti on itself. The slab was cut from the crystal at rev-vdW-DF2's lattice (a = 3.833, c = 8.610 Å), and is 8.1 Å thick, with its lowest 57% of atoms held and Al outermost. In rev-vdW-DF2 it had the lowest surface energy of 23 endings of 9 low-index faces that aren't polar, each in its smallest cell, at chemical potentials midway between those of the film's equilibria with its two neighbouring solids. In rev-vdW-DF2's tests of this slab with Cl, CO and an adatom, a finer k-mesh than the energies' moved an energy of adsorption by up to 0.03 eV (1.9%), a wider cell (where the site was the same) by 0.007 eV (0.5%), and more held layers by 0.07 eV (4.5%), where the percentages are of those energies' mean size.", "method": "Plane-wave PAW DFT in our DFT code. rev-vdW-DF2 made the structures and vibrations, from starts that learned potentials proposed, and r²SCAN+rVV10, optB88-vdW and RPBE are single points on those structures. optB88-vdW is close kin to rev-vdW-DF2, so their agreement shows little. RPBE has no dispersion, so it binds large fragments too weakly, to the slab and to each other. A star marks what is adsorbed. Energies are electronic, with no zero-point energy unless they say so. PET-MAD ran with D3 dispersion. The slab is Al66Ti18, with its lowest 48 atoms held, in a cell of 1.40 nm² by 27.5 Å, with a dipole correction. Its k-mesh is 2×2 shifted for structures and 3×3 shifted for energies, which are extrapolated from a Gaussian smearing of 0.2 eV. Each energy had a search for lower electronic states. rev-vdW-DF2's also tested for a magnet, and the other methods have spin only where it found one. In a bond or a structure the slab's atoms are marked (s) and the layer's (l), and z is from the slab's highest atom under the layer alone. Atoms count as bonded within 1.22 times the sum of their covalent radii plus 0.1 Å, and hollows of different stacking aren't told apart. Wavenumbers are with the slab held still, so by the reduced mass the stretch of a bond to one of its atoms is too low, by up to about half where that atom is much the lighter. The layer is held still too, so the stretch of a heavy atom's bond to one of its light atoms can be several times too low. The layer's copies are spectators, and whatever the equation names is added to them. Every structure has that same count, which stay whole on the slab but are arranged anew, and its energy is taken against the layer alone, as its own search arranged it, which needn't be the lowest way. What is added can squeeze the spectators into the rest of a small cell, which can cost more than on a wide face at this coverage. Only a metal atom that is added, bare or in a complex, may bond to spectators, and not if one of its ligands is their like. Any other bond to one counts as another species, and so as another step. Whether such a layer would form, or last at a process's temperature, isn't tested here. Each reactant and product is at its lowest found, in a cell of its own with the whole layer. But Al(CH3)3* was sought by landing the free molecule, so a lower form may lie behind a barrier. A path may pass through such a form, and the values still count from the given one.", "the_layer_alone_in_rev-vdW-DF2": {"copies_by_their_bonds": {"Cl to 2 Al": 10, "Cl to 2 Al and 1 Ti": 4}, "it_rebuilds_the_face": "It moves atoms of the slab by up to about 1.5 Å."}, "search": "The learned potential PET-MAD began 36 scans and 80 guesses with the bonds half made, tried tops in 112 further arrangements of the spectators, and refined the lowest.", "known_errors": ["Against 15 barriers of small molecules on Ru, Rh, Ir and NiAl, derived from measurements (three are those of functionals that match molecular beams, one of them RPBE), the mean absolute error was 0.41 eV (46% of the mean size) in rev-vdW-DF2, 0.50 (55%) in r²SCAN+rVV10, 0.35 (39%) in optB88-vdW and 0.16 (18%) in RPBE. On average rev-vdW-DF2 put the 7 from the gas 0.56 eV (77%) too low, the 5 splittings on the surface 0.29 eV (31%) too low and the 3 recombinations 0.28 eV (22%) too high. In rev-vdW-DF2, 29 differences between them of over 0.2 eV (0.87 on average) were 58% off, and 86% had the right sign. So rev-vdW-DF2 missed our pass mark (0.2 eV and 25%, with differences under 50% off and 85% right in sign). RPBE met it. Trends between faces are barely tested. No measured case had a halogen, a precursor or a large ligand, or was on Mo or a silicide.", "In all 26 whole reactions that were checked against tabulated enthalpies (of metal halides, carbonyls and RuO₄), all four methods put the way from the gaseous precursor to the film too far uphill, by a mean 1.6 to 1.9 eV a molecule (47% to 57% of the mean size). Their spread doesn't show this error, and how it's shared among the steps is unknown.", "That check is of clean faces. Among spectators only two values were checked, water's binding among O on Ru and CO's barrier to burning among O on Rh (with 0.44 of a layer, against the measured 0.5), and the mean absolute error was 0.18 eV (20% of the mean size) in rev-vdW-DF2, 0.33 (37%) in r²SCAN+rVV10, 0.18 (21%) in optB88-vdW and 0.27 (30%) in RPBE. These are too few for a pass.", "A lower arrangement may exist. A fragment that is no step's reactant has seldom had such a start.", "Of 161 random states and tops on covered faces, a search twice as long from another seed found one lower by over 0.1 eV for 29 (18%), by 1.12 eV at most, and only a higher one for 25. It found one for 1 of the 2 that had none.", "In 14 random cases with no spin in the narrower cells, VASP's r²SCAN+rVV10 gave the saddles' heights over their two ends within 0.008 eV of this program's on average (1.0% of their mean size), and 0.04 eV at worst."], "outcome": "Its barrier is unknown, which doesn't show that the step is slow. DFT converged no saddle on the lowest proposed path, and gave no sound estimate of its top.", "reaction_energy_eV": {"covered": {"r²SCAN+rVV10": 0.21, "optB88-vdW": 0.04, "RPBE": 0.4, "signs": "agree"}}, "notes": ["On the clean face's lowest proposed path DFT found no saddle, as it only falls towards the products, so there is no top to compare.", "Al(CH3)3* is bound differently on the clean face (Al to 2 Al and 1 Ti; C to 1 Al (×2)), so the two faces' values are of unlike states."], "doubts": ["Some of these results are doubtful; see the notes after them."], "notes_on_the_results": {"doubts": ["Al(CH3)3*, with the layer, moves an atom of the slab by about 1.54 Å, so it doesn't simply lie on the face as that was cut.", "In rev-vdW-DF2 3 of 5 starts of Al(CH3)3* on the clean face didn't stay as they were. The lowest of those became Al(CH3)* + 2 CH3*, 0.27 eV below the given state, which may be short-lived.", "Al(CH3)2*, with the layer, moves an atom of the slab by about 1.68 Å, so it doesn't simply lie on the face as that was cut.", "In rev-vdW-DF2 4 of 5 starts of Al(CH3)2* didn't stay as they were. The lowest of those moved an atom of the surface by 2.2 Å, 0.15 eV below the given state, which may be short-lived.", "CH3*, with the layer, moves an atom of the slab by about 1.96 Å, so it doesn't simply lie on the face as that was cut.", "In rev-vdW-DF2 1 of 5 starts of CH3* didn't stay as they were. The lowest of those moved an atom of the surface by 2.1 Å, 0.05 eV below the given state, which may be short-lived."]}, "run_times": ["a search for a fragment's layers with the learned potential PET-MAD (108 atoms): 3,457 s on 16 vCPUs (AMD EPYC).", "anneals by molecular dynamics, and relaxations with a learned potential, and not DFT (98 atoms): 117 s on one shared H100.", "relaxations with a learned potential, and not DFT (98 atoms): 2 s on one shared H100.", "rev-vdW-DF2 relaxation of a slab in our DFT code, 2 runs (98 atoms): 88 to 114 s each on 16 vCPUs (AMD EPYC).", "rev-vdW-DF2 single point on a slab in our DFT code, with a search for lower electronic states, 3 runs (98 atoms): 44 to 217 s each on 16 vCPUs (AMD EPYC, Intel Xeon).", "a search for a fragment's poses with the learned potential PET-MAD (97 atoms): 842 s on 16 vCPUs (AMD EPYC).", "a search for a step's saddles with the learned potential PET-MAD, 2 runs (97 to 111 atoms): 776 to 4,635 s each on 16 vCPUs (Intel Xeon).", "a search for a fragment's poses among spectators with the learned potential PET-MAD (111 atoms): 1,257 s on 16 vCPUs (AMD EPYC).", "rev-vdW-DF2 search for a saddle and its ends in our DFT code, with the learned potential PET-MAD choosing the steps, 2 runs (111 atoms): 5,864 to 13,483 s each on 16 vCPUs (Intel Xeon).", "r²SCAN+rVV10 single point on a slab in our DFT code, with a search for lower electronic states (98 atoms): 136 s on 16 vCPUs (AMD EPYC).", "optB88-vdW single point on a slab in our DFT code, with a search for lower electronic states (98 atoms): 65 s on 16 vCPUs (Intel Xeon).", "RPBE single point on a slab in our DFT code, with a search for lower electronic states (98 atoms): 48 s on 16 vCPUs (Intel Xeon).", "rev-vdW-DF2 relaxation of a held top in our DFT code, with the learned potential PET-MAD choosing the steps, 2 runs (111 atoms): 314 to 571 s each on 16 vCPUs (Intel Xeon)."]}